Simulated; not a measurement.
{"formula": "BaMgF4", "space_group": "Cmc2_1", "property": "relaxed structure and ground state", "method": {"name": "LAK", "program": "VASP 6.6.1", "in_general": "The crystal is relaxed with density functional theory in VASP, a plane-wave PAW code, using LAK, a meta-GGA functional, with spin. DFT starts from a learned potential's guess (PET-MAD or PET-OMat) where that lies near the starting structure, and from the starting structure too where the guess goes far. A few collinear magnetic orders are tried wherever a moment survives, and the relaxation keeps the starting symmetry unless such an order lowers it. All this is at 0 K, for perfectly ordered crystals, without zero-point energy, spin–orbit coupling, a Hubbard U or long-range dispersion forces. VASP gives the energies, forces and stresses, and our own optimiser moves the atoms and the cell, with the stress corrected for the finite cutoff."}, "values": {"volume_Å3_per_atom": 14.48, "density_g_per_cm3": 4.54, "formation_energy_eV_per_atom": -4.117, "band_gap_eV": 7.88, "least_direct_gap_eV": 7.91, "magnetic_order": "none"}, "structure": {"cell": {"a": 4.135, "b": 14.4, "c": 5.835}, "sites": [["Ba", "4a", 0, 0.1462, 0], ["Mg", "4a", 0, 0.4135, 0.0317], ["F", "4a", 0, 0.078, 0.5384], ["F", "4a", 0, 0.3048, 0.2324], ["F", "4a", 0, 0.3303, 0.7725], ["F", "4a", 0, 0.4779, 0.3349]], "relaxed_in": "LAK", "starting_structure": "a measured one from the Crystallography Open Database", "before_relaxation": {"space_group": "Cmc2_1", "cell": {"a": 4.127, "b": 14.515, "c": 5.82}, "sites": [["Ba", "4a", 0, 0.1483, 0], ["Mg", "4a", 0, 0.4145, 0.0342], ["F", "4a", 0, 0.0789, 0.5434], ["F", "4a", 0, 0.3045, 0.2297], ["F", "4a", 0, 0.3347, 0.7692], ["F", "4a", 0, 0.4755, 0.345]]}}, "measured": ["Measured at 250 K: a = 4.127 Å, b = 14.515 Å and c = 5.820 Å (Posse et al., Acta Crystallographica B, 2009; COD 2104451). The relaxed volume is 0.3% smaller. In the measured cell, the relaxed fractional coordinates put every atom within 0.08 Å of its measured place."], "notes_on_the_results": {"notes": ["Relaxed BaMgF₄: space group Cmc2_1, 12 atoms in the primitive cell, 14.48 Å³ per atom, 4.54 g/cm³", "Neighbours: Ba has 11 F at 2.63 to 3.29 Å [2 more F at 3.74 Å]. Mg has 6 F at 1.93 to 2.07 Å [MgF₆ octahedron, angles 81 to 99°]. F1 has 2 Mg at 2.07 Å (173° apart) and 3 Ba (1 at 2.87, 1 at 3.24 and 1 at 3.29 Å). F2 has 1 Mg at 1.95 Å and 3 Ba (1 at 2.66 and 2 at 2.69 Å). F3 has 1 Mg at 1.93 Å and 3 Ba (2 at 2.63 and 1 at 2.96 Å). F4 has 2 Mg at 1.94 and 2.00 Å (154° apart) and 2 Ba at 2.90 Å. The shortest Ba–Mg distance is 3.53 Å and Mg–Mg 3.84 Å.", "Formation energy: −4.117 eV per atom, from bcc Ba (space group Im-3m), hcp Mg (space group P6_3/mmc) and F₂ molecules.", "Magnetism: no moments survive from a start with parallel spins.", "Band gap (LAK): 7.88 eV, indirect, from a point near k = (0.5, 0, 0.41) to Γ. The least direct gap is 7.91 eV, at Γ. Here k is in the reciprocal axes of the conventional cell."]}, "run_times": {"this_calculation": ["VASP, LAK single point, 2 runs (12 atoms): 2.8 min (36 k-points, spin-polarised, light settings) and 3.9 min (144 k-points) on 4 vCPUs (AMD EPYC).", "The learned potential PET-OMat, finite-difference Hessian to precondition DFT's relaxation (12 atoms): 11 s on 4 vCPUs (AMD EPYC).", "VASP, LAK relaxation (12 atoms, 36 k-points, 3 steps): 5.8 min on 4 vCPUs (AMD EPYC).", "VASP, LAK single point with band energies (12 atoms, 48 k-points, bands at 97 k-points): 9.9 min on 4 vCPUs (AMD EPYC).", "Together these used 90 vCPU-minutes."]}}